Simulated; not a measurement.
{"formula": "Y2Mn3Sb3O14", "space_group": "C2/m", "property": "dielectric response", "method": {"name": "r²SCAN+U (U = 1.7 eV on Mn) finite displacements for the vibrations and the Born charges, by forces and Berry phases, and HSE06 perturbation theory for the electronic permittivity, at 0 K, in its magnetic order", "program": "dft", "known_error": "In our tests of this method on magnetic insulators in which HSE06 gave a value, most of them with a U, the electronic permittivity was typically 5% from the measured one (12 crystals, whose mean errors reached 10%), and the static one typically 7% (15, many measured at room temperature, whose mean errors reached 21%)."}, "notes": ["The indices and the reflectance, at normal incidence, hold well below the gap and above the vibrations, and the polarisability is by Clausius and Mossotti's relation. A single permittivity is a mean over directions, and the single index and the reflectance follow from the mean electronic permittivity. The principal indices are listed lowest first, and the birefringence is their spread.", "Tensors have x along a and y in the plane of a and b, and a Born tensor is that of the atom at its site's listed position, with a row for each direction of the field. An element's sites are numbered in the structure's order.", "The listed frequencies are harmonic, at Γ and transverse, with each degenerate set given once, and a negative one is imaginary. Stability away from Γ wasn't calculated.", "The values leave out spin–orbit coupling.", "The remaining notes are on the crystal's structure and ground state.", "In our tests on oxides of divalent Mn or Ni, the gap in r²SCAN with a U was mostly too narrow, by up to 1.8 eV.", "r²SCAN+U can choose the wrong magnetic order, or give one to a crystal that really has none."], "caution": "Some of these results are doubtful; see the notes after them.", "structure": {"cell": {"a": 12.189, "b": 7.268, "c": 7.208, "beta": 123.96}, "sites": [["Y", "4e", 0.25, 0.25, 0], ["Mn", "2a", 0, 0, 0], ["Mn", "2c", 0, 0, 0.5], ["Mn", "2d", 0, 0.5, 0.5], ["Sb", "2b", 0, 0.5, 0], ["Sb", "4f", 0.25, 0.25, 0.5], ["O", "4i", 0.1163, 0, 0.8695], ["O", "4i", 0.1732, 0, 0.4385], ["O", "4i", 0.4072, 0, 0.1445], ["O", "8j", 0.123, 0.294, 0.1759], ["O", "8j", 0.1287, 0.304, 0.5887]], "relaxed_in": "r²SCAN+U (U = 1.7 eV on Mn)", "starting_structure": "a calculated one from the Alexandria database"}, "values": {"static_permittivity": null, "electronic_permittivity": 4.03, "ionic_permittivity": null, "refractive_index": 2.01, "principal_refractive_indices": [1.966, 2.027, 2.027], "birefringence": 0.061, "reflectance_below_the_gap": 0.112, "electronic_polarisability_Å3_per_formula_unit": 31.7, "static_permittivity_tensor": null, "electronic_permittivity_tensor": [[4.1, 0, 0.04], [0, 4.11, 0], [0.04, 0, 3.87]], "born_charges_e": [{"site": "Y", "mean": 3.89, "tensor": [[3.76, -0.05, 0.17], [0.1, 4.16, -0.01], [-0.07, 0.12, 3.74]]}, {"site": "Mn1", "mean": 2.51, "tensor": [[2.64, 0, -0.13], [0, 2.48, 0], [-0.07, 0, 2.4]]}, {"site": "Mn2", "mean": 2.55, "tensor": [[2.52, 0, 0.02], [0, 2.53, 0], [-0.03, 0, 2.61]]}, {"site": "Mn3", "mean": 3.38, "tensor": [[3.48, 0, 0.61], [0, 3.6, 0], [0.45, 0, 3.05]]}, {"site": "Sb1", "mean": 4.87, "tensor": [[4.9, 0, 0.24], [0, 5.08, 0], [0.6, 0, 4.62]]}, {"site": "Sb2", "mean": 5.04, "tensor": [[5.08, -0.06, -0.18], [-0.19, 5.1, 0.07], [0.02, -0.01, 4.95]]}, {"site": "O1", "mean": -2.39, "tensor": [[-2.34, 0, -0.12], [0, -2.64, 0], [-0.07, 0, -2.18]]}, {"site": "O2", "mean": -2.23, "tensor": [[-1.98, 0, -0.07], [0, -3.08, 0], [-0.11, 0, -1.62]]}, {"site": "O3", "mean": -2.14, "tensor": [[-2.33, 0, 0.11], [0, -1.93, 0], [0.18, 0, -2.16]]}, {"site": "O4", "mean": -2.26, "tensor": [[-1.94, 0.31, -0.19], [0.4, -2.15, 0.42], [-0.22, 0.47, -2.68]]}, {"site": "O5", "mean": -2.16, "tensor": [[-2.55, 0.7, 0.05], [0.73, -2.07, 0.22], [0.01, 0.23, -1.85]]}], "infrared_active_frequencies_cm-1": [-34, 30, 70, 102, 114, 120, 128, 134, 146, 159, 162, 171, 183, 188, 200, 200, 231, 240, 251, 269, 284, 293, 303, 323, 333, 338, 341, 353, 357, 371, 417, 443, 456, 461, 478, 479, 669, 674, 689, 745, 755, 762], "permittivity_that_each_adds": null, "other_optical_frequencies_cm-1": [181, 208, 226, 280, 298, 328, 329, 331, 362, 380, 409, 477, 496, 504, 512, 560, 627, 641, 774, 809, 810], "highest_polar_longitudinal_frequency_cm-1": 787}, "ground_state": {"method": "r²SCAN+U", "program": "dft", "energy_above_hull_meV_per_atom": 9, "magnetic_order": "ferrimagnetic", "kind_of_order_is_decided_in_this_method": false}, "notes_on_the_results": {"notes": ["Those differ slightly, which adds to the error of any difference between the runs, and can by itself fail a check.", "Perturbation theory here doesn't take r²SCAN with spin, so the electronic permittivity is HSE06's, on the same structure. The field's k-mesh was a little too coarse. So HSE06's response is corrected by half of the change that PBEsol+U shows from that mesh to a converged one, since HSE06's electronic permittivity changed by about that share in our tests. Uncorrected, the mean electronic permittivity is 3.99.", "The static permittivity is too unsure to count as a result. A vibration at Γ is imaginary, at 34i cm⁻¹, so in r²SCAN+U the crystal would distort, unless zero-point motion or heat holds it. The ions' response holds only at a minimum. Moving the atoms along the vibration at 34i cm⁻¹ would lower the space group to C2. From the electrons and the real vibrations alone, the static permittivity would be 18.9 along b, and from 14.6 to 41.9 in the plane of a and c, with a mean of 25.1. That leaves out a polar vibration that came out imaginary or at zero, so a real crystal's value may be far higher for a field along that vibration's dipole.", "The lowest optical vibration's kinetic energy is 77% Mn and 13% Y, and the highest one's 100% O.", "By site, the lowest vibration's kinetic energy is 76% Mn2 and 13% Y.", "Where the gap without exact exchange is narrow or closed, as it is here, HSE06's electronic permittivity can be far off.", "The structure's symmetry forbids piezoelectricity.", "For comparison, the crystal was relaxed again and calculated wholly in PBEsol, with a U of 3.9 eV on Mn. Its volume there is 0.1% smaller. Its gap on the k-mesh is then 1.28 eV. That gives a mean electronic permittivity of 4.74 and no firm static one, with the lowest vibration at 27i cm⁻¹. That relaxation, and any run in PBEsol with phonons or Berry phases, count in this record's times, but not in its values.", "The remaining notes are on the crystal's structure and ground state.", "The magnetic order is undecided, since the lowest states are too close to rank with confidence.", "The gap depends on the order: in r²SCAN+U and on the same k-points, another state, with opposed spins and no net moment, has a gap that is 0.08 eV wider."]}, "run_times": {"this_property": ["r²SCAN+U finite-difference Γ-point phonons with their ground state (22 atoms, 60 k-points, spin-polarised): 13 min on 16 vCPUs (Intel Xeon).", "r²SCAN+U single point with Berry-phase polarisation, 39 runs (22 atoms, 4×4×4 k-mesh, spin-polarised): 13 to 73 s each on 16 vCPUs, summing to 23 min.", "HSE06 single point (22 atoms, 16 k-points, spin-polarised): 1.9 min on 16 vCPUs (Intel Xeon).", "HSE06 DFPT permittivity and Born charges with their ground state (22 atoms, 16 k-points, spin-polarised): 37 min on 32 vCPUs (Intel Xeon).", "PBEsol+U single point, 6 runs (22 atoms, spin-polarised): from 18 s (24 k-points, light settings) to 31 s (48 k-points) on 4 vCPUs (Intel Xeon), summing to 2.5 min.", "PBEsol+U single point, 2 runs (22 atoms, 144 k-points, spin-polarised): 27 s each on 16 vCPUs (Intel Xeon).", "PBEsol+U search for the lowest filling of the orbitals, 3 runs (22 atoms, 2×2×2 k-mesh, spin-polarised, light settings): 18 to 22 s each on 4 vCPUs (Intel Xeon), summing to 59 s.", "PBEsol+U single point with band energies, 6 runs (22 atoms, 144 k-points, spin-polarised): from 9 s (bands at 15 k-points) to 62 s (bands at 79 k-points) on 16 vCPUs, summing to 3.4 min.", "PBEsol+U DFPT permittivity and Born charges with their ground state (22 atoms, 16 k-points, spin-polarised): 2.2 min on 16 vCPUs (Intel Xeon).", "PBEsol+U DFPT permittivity and Born charges with their ground state (22 atoms, 96 k-points, further k-points of its own for the field's response, spin-polarised): 3.0 min on 16 vCPUs (Intel Xeon).", "PBEsol+U relaxation (22 atoms, 48 k-points, spin-polarised, 8 steps): 17 s on 16 vCPUs (Intel Xeon).", "PBEsol+U DFPT Γ-point phonons, permittivity and Born charges with their ground state (22 atoms, 96 k-points, further k-points of its own for the field's response, spin-polarised): 5.6 min on 16 vCPUs (Intel Xeon).", "PBEsol+U DFPT Γ-point phonons with their ground state (22 atoms, 7×7×7 k-mesh, spin-polarised): 24 min on 16 vCPUs (Intel Xeon).", "Together these used 41 vCPU-hours."]}}